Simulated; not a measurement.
{"formula": "CaCuTeO5", "space_group": "C2/c", "property": "band gap and magnetic moments under pressure", "method": {"name": "r²SCAN, from cells of slightly less and more volume with the shape and atoms relaxed, at 0 K", "program": "dft", "known_error": "In our tests of r²SCAN on nine mostly stiff crystals without moments, the gap's dE/d ln V was on average 1.0 eV from the measured one and its dE/dP 7 meV per GPa, though a soft crystal's error per GPa can be many times that, and those tests say nothing of a magnet's slopes."}, "notes": ["The slopes leave out spin–orbit coupling, which can change them.", "The remaining notes are on the crystal's structure and ground state.", "r²SCAN can choose the wrong magnetic order, or give one to a crystal that really has none."], "caution": "Some of these results are doubtful; see the notes after them.", "structure": {"cell": {"a": 6.22, "b": 9.335, "c": 7.374, "beta": 111.04}, "sites": [["Ca", "4e", 0, 0.3274, 0.25], ["Cu", "4e", 0, 0.676, 0.25], ["Te", "4a", 0, 0, 0], ["O", "4e", 0, 0.0722, 0.25], ["O", "8f", 0.0741, 0.1954, 0.5791], ["O", "8f", 0.1783, 0.4674, 0.9303]], "relaxed_in": "r²SCAN", "starting_structure": "a calculated one from the Alexandria database"}, "values": {"gap_slope_with_pressure_meV_per_GPa": 32.9, "gap_slope_with_log_volume_eV": -3.41, "least_direct_gap_slope_with_log_volume_eV": -3.13, "log_moment_slope_with_log_volume": -0.12, "hydrostatic_bulk_modulus_GPa": 104}, "ground_state": {"method": "r²SCAN", "program": "dft", "energy_above_hull_meV_per_atom": 54, "band_gap_eV": 1.1, "band_gap_with_spin_orbit_eV": 1.09, "magnetic_order": "antiferromagnetic"}, "notes_on_the_results": {"notes": ["With 2% less and more volume (steps of 0.02 in ln V), and the shape and atoms relaxed, in the same magnetic order, the pressure changes by +2.21 and −1.94 GPa, which is a bulk modulus of 104 GPa. Each 1% of volume changes a by 0.61%, b by 0.19% and c by 0.34%, and the angles too.", "The r²SCAN gap changes by +67 meV when squeezed and by −69 meV when stretched, so dE/d ln V is −3.41 eV and dE/dP is 32.9 meV per GPa.", "The least direct gap changes by +61 meV when squeezed and by −64 meV when stretched, so its dE/d ln V is −3.13 eV and its dE/dP is 30.2 meV per GPa.", "The integral of the spin density's size, which is 0.12 μB per atom, changes by +0.22% when squeezed and by −0.24% when stretched, so d ln m/d ln V is −0.12.", "Its elastic constants didn't settle whether the structure is mechanically stable, and these results are for it with its symmetry kept.", "The remaining notes are on the crystal's structure and ground state.", "Without a U, the gap in r²SCAN of a compound with moments on an open d shell can be several times too narrow."]}, "run_times": {"this_property": ["r²SCAN relaxation in a fixed cell, 9 runs (32 atoms, 100 k-points, spin-polarised): from 38 s (3 steps) to 77 s (5 steps) on 16 vCPUs (AMD EPYC), summing to 7.7 min.", "r²SCAN single point with band energies, 3 runs (32 atoms, 100 k-points, spin-polarised): from 25 s (bands at 37 k-points) to 64 s (bands at 39 k-points) on 16 vCPUs, summing to 2.0 min.", "Together these used 2.6 vCPU-hours."]}}